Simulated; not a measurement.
{"title": "Br• breaking the Si–Si back bond of (*Si)₂SiBr₂, on Si(111), with one H on each top Si atom (after 1 HBr)", "sort": "a radical's attack on a back bond", "process": "chemical etching, by neutral molecules or atoms in a vacuum, with no ions, light or solvent", "equation": "(*Si)₂SiBr₂ + Br(g) → (*Si)SiBr₃ + *Si•", "notation": "A star marks an atom that is bound to the rest of the solid, a dot a dangling bond, and (g) one molecule or atom in the gas.", "surface": "Si(111), with one H on each top Si atom. On the reacting Si atom, Br took the place of H. The surface had already been through (*Si)₃SiBr + HBr(g) → (*Si)₂SiBr₂ + *SiH. Each earlier step gave the lowest such product that a search found, whatever its barrier.", "molecules": ["Br, bromine atom"], "series": [{"series": "A radical breaks one of a surface atom's bonds (the etchant: Br; the atom's end groups: Br₂; the atom's bonds to the solid: 2; the atom that the radical attacks: the reacting one; the earlier steps: 1 × HBr; the kind of bond: one to the solid)", "what_changes": "the surface and its site, and where an atom has unlike bonds the one that breaks", "here": "Si(111), with one H on each top Si atom; site 1; (*Si)₂SiBr₂; bond to *Si (a back bond)"}, {"series": "A radical breaks one of a surface atom's bonds (the etchant: Br; the surface: Si(111), with one H on each top Si atom; the site: 1; the atom's end groups at first: Br; the atom that the radical attacks: the reacting one; the kind of bond: one to the solid; the earlier steps' gas: HBr)", "what_changes": "the number of earlier steps on that atom", "here": "1, (*Si)₂SiBr₂, bond to *Si (a back bond)"}, {"series": "A radical breaks one of a surface atom's bonds (the etchant: X; the surface: Si(111), with one H on each top Si atom; the site: 1; the bond: to *Si (a back bond); the atom's end groups: X₂; the atom's bonds to the solid: 2; the atom that the radical attacks: the reacting one; the earlier steps: 1 × HX)", "what_changes": "the halogen X", "here": "Br"}], "method": {"slab": "The slab was cut from the bulk crystal, with 3 bilayers and an H-capped back. The lowest bilayer and its H are held. For this record DFT relaxed all but the 27 held atoms of the slab's 74 (Si₅₄H₁₈Br₂), in a periodic cell of 11.53 by 11.53 Å at 120° (1.15 nm²) that is 27.5 Å high.", "dft": "Plane-wave PAW DFT, with a cutoff of 510 eV (around which the plane waves fade out), a 2×2 mesh of k-points shifted from Γ by 0.5 and 0.5 of a step, Gaussian smearing of 0.01 eV and a dipole correction. Each gas is one molecule in a box, at the same cutoff. Structures were converged on r²SCAN+rVV10's own forces, to 0.03 eV/Å unless a doubt says otherwise, by our optimiser, in which a learned potential only chooses the next point. Each energy is then a single point with a search for lower electronic states, magnetic ones included. The values in HSE06-D3(BJ), rev-vdW-DF2 and RPBE are such single points on r²SCAN+rVV10's structures, and not those methods' own minima or saddles. RPBE has no dispersion term, so can put a state that dispersion binds, as it does a large adsorbed molecule, far too high.", "search": "Paths were searched with the potential PET-MAD (PET-MAD-S 1.6, learned from r²SCAN without spin), with D3(BJ) added. From 2 choices of reacting atoms it relaxed 97 poses with the bonds half made, tried to climb from 3 of them to saddles, and drove the bonds from 26 other starts, and found 1 path. 2 of the lowest paths were then tried in DFT. The record gives one that runs downhill from the gas if there is one, and otherwise the lowest, preferring those without side reactions. Each saddle has a negative curvature in DFT, and was followed down on both sides. A lower path, or another reaction altogether, may exist. Any barrier between the gas and the path's start wasn't searched for in DFT. Beside those counts, a second search from 23 new starts, with another learned potential, offered DFT one further path. Paths that begin after some other reaction were refused. The lowest product was also sought by a second search, from new starts. Products with no other broken bond were also sought from every side of the bond. DFT also relaxed an adsorbed form that was built from a like step's. That gave the adsorbed complex. In a further try DFT led the etchant to the bond along 5 open lines, which PET-MAD had helped to choose. On a line, one of the etchant's atoms was held near points 0.2 Å apart while the rest relaxed roughly, and was then let go. Saddles were sought freely from the humps of any line that ended as asked. Of 5 starts, 5 gave the step's new bonds with no other change, and none took the etchant to another atom or bond. That gave no whole path that could be used.", "clusters": "A value “on a cluster” is the slab's in HSE06-D3(BJ), plus the named method's less HSE06-D3(BJ)'s on H12Br3Si6, which is cut from each structure around the reacting atoms, with H on its 10 cut bonds. A gas is its own cluster. Those runs are the DFT code's, all-electron and scalar-relativistic, with the functionals in x2c-TZVPPall with added diffuse functions, and with no counterpoise correction. CCSD(T) is on restricted Hartree–Fock orbitals, with a frozen core and frozen natural orbitals, in x2c-TZVPPall, and MP2 adds the step to x2c-QZVPPall with diffuse functions, without extrapolating. Whatever the cluster leaves out, such as most of a molecule's binding by dispersion, stays the hybrid's. As a test of the cut, the change from r²SCAN+rVV10 to HSE06-D3(BJ) in the reaction energy differs by 0.04 eV between cluster and slab, or 4% of that value.", "zero_point_terms": "They are harmonic, from the vibrations of 11 atoms at and around the reacting bonds, with all the others held.", "warnings": "The optimiser's points go through the program's interface for dynamics, which can warn of a trajectory's energy whenever the search jumps to an unrelated structure. A real change of electronic state at a given structure shows against its single point, and is then listed as a doubt."}, "known_errors": ["For five abstractions of H from silanes and germane by H or Br atoms in the gas, whose measured activation energies are 0.03 to 0.22 eV, r²SCAN+rVV10 and HSE06-D3(BJ) gave no barrier, and CCSD(T) on r²SCAN+rVV10's paths was 67% too low, so all missed our mark. The highest step of one atom's removal didn't predict the measured activation energies of eight whole etches of Si and SiO₂, and missed our mark. Three of those, all by halogens or their atoms, had a stage for which no path to a stable product was found, and the other five were off by 0.8 eV on average (about 80%).", "In a random 44 steps with a whole barrier, a harder search from another seed moved that by a mean 0.04 eV (3%), and lowered no highest saddle by over 0.05 eV, but in two it found only a barrier 0.3 or 0.5 eV (5 or 48%) higher. Of eight with a partial or stray path, it lowered one by 1.05 eV (75% of those barriers' mean). Of 11 with no barrier, it gave a saddle in one. ", "Energies are electronic ones, extrapolated to no smearing, with no zero-point, thermal or entropy terms and no spin–orbit coupling. They hold for this slab and coverage, and the slab's size wasn't varied for this case.", "A surface that earlier steps prepared may not be in its lowest form. ", "A radical's barrier depends on the side from which it comes, and even a harder search can miss the best side. "], "doubts": ["Semilocal DFT spreads an unpaired electron too widely, which usually lowers a radical's barriers, and can remove them.", "Spin–orbit coupling is left out. It lowers a free halogen atom more than a bound one, so energies from the gas are too low, slightly for Cl and most for I.", "Some of these results are doubtful; see the notes after them."], "reacting_bonds": {"mechanism_searched": "The radical binds to the reacting Si atom, and the bond parts. An attack on the bond's other atom is another step.", "site_and_mechanism": "directly", "bonds_to_form": ["Si46–Br75"], "bonds_to_break": ["Si46–Si45"]}, "outcome": "One saddle was found on the path. ", "values": [{"quantity": "barrier, for a later part of the step"}, {"quantity": "saddle's energy from the gas, for a later part of the step"}, {"quantity": "reverse barrier, for a part of the step"}, {"quantity": "largest rise"}, {"quantity": "adsorption energy", "definition": "The energy of the adsorbed complex less that of the reactants apart. It's negative where the gas binds, before it reacts. Only places near the reacting sites were searched.", "eV": {"r²SCAN+rVV10": -0.57, "CCSD(T) on a cluster": -0.34, "HSE06-D3(BJ)": -0.54, "rev-vdW-DF2": -0.65, "RPBE": -0.25, "ωB97M-V on a cluster": -0.4}, "agreement": "The slab's 3 methods with dispersion agree on the sign, and span 0.11 eV, or 19% of r²SCAN+rVV10's value. RPBE, without dispersion, has the same sign as r²SCAN+rVV10.", "zero_point_term_to_add_eV": {"r²SCAN+rVV10": 0.01}}, {"quantity": "reaction energy", "definition": "The energy of the path's end less that of the reactants apart. It's negative where the step releases energy. The product is the minimum in which this path ends, and may not be the lowest.", "eV": {"r²SCAN+rVV10": -1.12, "CCSD(T) on a cluster": -0.9, "HSE06-D3(BJ)": -1.05, "rev-vdW-DF2": -1.12, "RPBE": -0.74, "ωB97M-V on a cluster": -0.93}, "agreement": "The slab's 3 methods with dispersion agree on the sign, and span 0.07 eV, or 6% of r²SCAN+rVV10's value. RPBE, without dispersion, has the same sign as r²SCAN+rVV10.", "zero_point_term_to_add_eV": {"r²SCAN+rVV10": 0.01}}], "notes": ["A separate search over sites and conformers found no product of this equation alone that lies more than 0.05 eV below this path's.", "CCSD(T) on a cluster gave no energy for the path's start and the saddle. A closed shell or a doublet on the cluster can't stand for the slab's spin.", "HSE06-D3(BJ)'s values, and those on a cluster that build on them, are less sure, since the program warned of the path's start and the saddle (dispersion reference change).", "In HSE06-D3(BJ) the atoms' moments differ much from r²SCAN+rVV10's in the path's start and the saddle.", "ωB97M-V on a cluster gave no energy for the path's start and the saddle. A closed shell or a doublet on the cluster can't stand for the slab's spin."], "states": {"about": "All of these are r²SCAN+rVV10's, unless a key names another method. An atom's number is its place in the cell, and a bonded neighbour is any atom within about 1.3 times the sum of the covalent radii, which at a saddle can be a mere contact. Energies count from the surface before the step, with any arriving gas far away. An imaginary wavenumber is from DFT's curvature along a direction that the optimiser's model gave, so its size is a lower limit. Stiff vibrations are the harmonic ones above 1300 cm⁻¹, of the atoms around the reacting bonds alone. Bader's charges are left out where their basins were doubtful, and on a slab with covalent bonds between like atoms, where their signs can mislead. Löwdin's are on another scale, and are too positive by the electrons that their orbitals miss, as their mean shows. Atoms' moments are Hirshfeld's. A slab's gap and edges are those of the whole thin slab at its k-points, surface states and underside included, so they aren't the material's own. Those points omit Γ, so they can overstate even the slab's gap, and serve only to compare states. The dipole is the whole cell's, and is positive where its positive end is on top.", "in_order": [{"state": "the surface before the step", "is": "a minimum", "lengths_Å": {"Si46–Si45": 2.39}, "stiff_vibrations_per_cm": [2156, 2194], "bonded_neighbours_Å": {"Si45": "Si54 2.35, Si48 2.35, Si46 2.39, Si30 2.41", "Si46": "Br73 2.26, Br72 2.29, Si45 2.39, Si43 2.39"}, "loewdin_charges_e": {"Si45": 0.0, "Si46": 0.5, "mean of all atoms": 0.04}, "gap_eV": {"r²SCAN+rVV10": 1.47, "HSE06-D3(BJ)": 1.9}, "band_edges_from_the_vacuum_eV": {"r²SCAN+rVV10": {"highest_filled": -5.38, "lowest_empty": -3.91}, "HSE06-D3(BJ)": {"highest_filled": -5.63, "lowest_empty": -3.73}}, "dipole_e_Å": -0.2}, {"state": "the arriving gas", "is": "an atom of Br", "bonded_neighbours_Å": {"Br75": "none"}, "loewdin_charges_e": {"Br75": 0.01, "mean of all atoms": 0.01}, "moments_muB": {"molecule": 1.0, "Br75": 1.0}}, {"state": "the adsorbed complex", "is": "a minimum off the path, the lowest that was found with the gas whole, which may lie at another site", "energy_eV": -0.57, "lengths_Å": {"Br75–Br72": 2.88, "Br75–H71": 2.99}, "stiff_vibrations_per_cm": [2189, 2208], "bonded_neighbours_Å": {"H71": "Si54 1.48", "Br72": "Si46 2.36", "Br75": "none"}, "loewdin_charges_e": {"H71": -0.03, "Br72": -0.04, "Br75": -0.25, "mean of all atoms": 0.04}, "moments_muB": {"cell": 1.0, "Br75": 0.67, "Br72": 0.26}, "gap_eV": {"r²SCAN+rVV10": 0.37, "HSE06-D3(BJ)": 0.93}, "dipole_e_Å": -0.51}, {"state": "the path's start", "is": "a minimum", "energy_eV": -0.79, "lengths_Å": {"Si46–Br75": 2.35, "Si46–Si45": 2.69}, "stiff_vibrations_per_cm": [2197, 2202], "bonded_neighbours_Å": {"Si45": "Si54 2.35, Si48 2.35, Si30 2.40, Si46 2.69", "Si46": "Br72 2.28, Br75 2.35, Br73 2.35, Si43 2.51, Si45 2.69", "Br75": "Si46 2.35"}, "loewdin_charges_e": {"Si45": -0.01, "Si46": 0.56, "Br75": -0.21, "mean of all atoms": 0.04}, "gap_eV": {"r²SCAN+rVV10": 0.0, "HSE06-D3(BJ)": 0.24}, "dipole_e_Å": -0.52}, {"state": "the saddle", "is": "a saddle", "energy_eV": -0.79, "lengths_Å": {"Si46–Br75": 2.33, "Si46–Si45": 2.79}, "angles_deg": {"Si45–Si46–Br75": 82}, "imaginary_wavenumber_per_cm": 13, "stiff_vibrations_per_cm": [2194, 2201], "bonded_neighbours_Å": {"Si45": "Si54 2.35, Si48 2.35, Si30 2.39, Si46 2.79", "Si46": "Br72 2.27, Br75 2.33, Br73 2.33, Si43 2.51, Si45 2.79", "Br75": "Si46 2.33"}, "loewdin_charges_e": {"Si45": -0.01, "Si46": 0.57, "Br75": -0.19, "mean of all atoms": 0.04}, "gap_eV": {"r²SCAN+rVV10": 0.0, "HSE06-D3(BJ)": 0.35}, "dipole_e_Å": -0.47}, {"state": "the path's end", "is": "a minimum", "energy_eV": -1.12, "lengths_Å": {"Si46–Br75": 2.24, "Si46–Si45": 3.83}, "stiff_vibrations_per_cm": [2167, 2178], "bonded_neighbours_Å": {"Si45": "Si30 2.33, Si54 2.33, Si48 2.33", "Si46": "Br72 2.24, Br73 2.24, Br75 2.24, Si43 2.51", "Br75": "Si46 2.24"}, "loewdin_charges_e": {"Si45": 0.0, "Si46": 0.65, "Br75": -0.13, "mean of all atoms": 0.04}, "moments_muB": {"cell": 1.0, "Si45": 0.5}, "gap_eV": {"r²SCAN+rVV10": 0.71, "HSE06-D3(BJ)": 1.03}, "dipole_e_Å": -0.2}]}, "structures": {"about": "Positions in Å of the reacting groups and the atoms that hold them, with the vacuum along +z. The minima and saddles are r²SCAN+rVV10's. The slab is periodic in its plane, so two bonded atoms may be printed a cell apart.", "the path's start": "Si30 3.82 2.26 11.55; Si43 1.91 5.49 14.00; Si45 3.79 2.24 13.95; Si46 3.39 4.30 15.63; Si48 5.72 1.04 14.54; Si54 1.86 1.04 14.54; Br72 1.89 3.38 17.08; Br73 3.72 6.31 16.80; Br75 5.29 3.45 16.72", "the saddle": "Si30 3.82 2.25 11.53; Si43 1.90 5.49 14.00; Si45 3.79 2.23 13.92; Si46 3.35 4.34 15.69; Si48 5.72 1.04 14.53; Si54 1.86 1.04 14.54; Br72 1.87 3.39 17.12; Br73 3.69 6.33 16.86; Br75 5.26 3.47 16.71", "the path's end": "Si30 3.84 2.22 11.41; Si43 1.85 5.54 14.15; Si45 3.80 2.15 13.73; Si46 2.97 4.87 16.30; Si48 5.73 1.09 14.49; Si54 1.88 1.11 14.53; Br72 1.58 3.67 17.56; Br73 3.37 6.70 17.54; Br75 4.89 3.75 16.62"}, "notes_on_the_results": {"doubts": ["A lower electronic state turned up at the path's end, and was relaxed there. The path itself was followed in a higher one.", "In the path's start and the saddle the total moment doesn't fit the number of electrons, since levels are partly filled over the k-points. That is no true spin state of one reacting site."]}, "run_times": ["r²SCAN+rVV10 relaxation, with the learned potential PET-MAD choosing the steps, 14 runs (72 to 75 atoms): 19 to 576 s each on 16 vCPUs (AMD EPYC, AMD EPYC 9755, Intel Xeon).", "r²SCAN+rVV10 single point, with a search for lower electronic states, 17 runs (72 to 75 atoms): 34 to 308 s each on 16 vCPUs (AMD EPYC, AMD EPYC 9755, Intel Xeon, Intel Xeon 6975P-C).", "search for the lowest product with the learned potential PET-MAD and D3(BJ), 2 runs (74 to 75 atoms): 104 to 173 s each on 16 vCPUs (AMD EPYC, Intel Xeon).", "r²SCAN+rVV10 relaxation of a molecule in the DFT code, with the learned potential PET-MAD choosing the steps, 2 runs (1 to 2 atoms): 11 to 67 s each on 8 vCPUs (AMD EPYC).", "r²SCAN+rVV10 single point of a molecule in the DFT code, with a search for lower electronic states, 2 runs (1 to 2 atoms): 13 to 63 s each on 8 vCPUs (AMD EPYC).", "relaxations with the learned potential PET-MAD and D3(BJ) (74 atoms): 125 s on 8 vCPUs (AMD EPYC).", "search for the step's paths with the learned potential PET-MAD and D3(BJ) (75 atoms): 2,299 s on 16 vCPUs (AMD EPYC).", "starts for a second search with the learned potential PET-MAD and D3(BJ) (75 atoms): 204 s on 8 vCPUs (AMD EPYC).", "searches for saddles and their ends with a learned potential, and not DFT (75 atoms): 137 s on one shared H100.", "single points on a second search's paths with the learned potential PET-MAD and D3(BJ) (75 atoms): 38 s on 4 vCPUs (Intel Xeon).", "r²SCAN+rVV10 search for saddles and their ends in the DFT code, with the learned potential PET-MAD choosing the steps (75 atoms): 937 s on 16 vCPUs (Intel Xeon).", "first guesses at the step's saddles with the learned potential PET-MAD and D3(BJ) (75 atoms): 178 s on 16 vCPUs (AMD EPYC).", "relaxations with a learned potential, and not DFT (75 atoms): 10 s on one shared H100.", "checks of the proposed structures with the learned potential PET-MAD and D3(BJ) (75 atoms): 23 s on 8 vCPUs (AMD EPYC).", "rev-vdW-DF2 single point of a molecule in the DFT code, with a search for lower electronic states (1 atoms): 55 s on 8 vCPUs (AMD EPYC).", "RPBE single point of a molecule in the DFT code, with a search for lower electronic states (1 atoms): 26 s on 8 vCPUs (AMD EPYC).", "HSE06-D3(BJ) single point of a molecule in the DFT code, with a search for lower electronic states (1 atoms): 24 s on 8 vCPUs (AMD EPYC).", "rev-vdW-DF2 single point, with a search for lower electronic states, 2 runs (74 to 75 atoms): 30 to 100 s each on 16 vCPUs (AMD EPYC, AMD EPYC 9755).", "RPBE single point, with a search for lower electronic states, 2 runs (74 to 75 atoms): 23 to 75 s each on 16 vCPUs (AMD EPYC, AMD EPYC 9755).", "HSE06-D3(BJ) single point, with a search for lower electronic states (74 atoms): 17 s on one H200.", "rev-vdW-DF2 single points on 3 structures in the DFT code, with a search for lower electronic states (75 atoms): 277 s on 16 vCPUs (Intel Xeon).", "RPBE single points on 3 structures in the DFT code, with a search for lower electronic states (75 atoms): 258 s on 16 vCPUs (Intel Xeon).", "HSE06-D3(BJ) single points on 3 structures in the DFT code, with a search for lower electronic states (75 atoms): 65 s on one H100.", "r²SCAN+rVV10 force constants by finite differences in the DFT code, 5 runs (74 to 75 atoms): 378 to 2,483 s each on 16 vCPUs (AMD EPYC, AMD EPYC 9755, Intel Xeon).", "r²SCAN+rVV10 force constants by finite differences in the DFT code (1 atoms): 67 s on 8 vCPUs (AMD EPYC).", "HSE06-D3(BJ) single point, with a search for lower electronic states (75 atoms): 13 s on one H100.", "search for open lines to the bond with the learned potential PET-MAD and D3(BJ) (75 atoms): 465 s on 16 vCPUs (AMD EPYC).", "r²SCAN+rVV10 search for a direct attack in the DFT code, with the learned potential PET-MAD choosing the steps, 5 runs (75 atoms): 4,342 to 5,310 s each on 16 vCPUs (Intel Xeon).", "search for an intact product with the learned potential PET-MAD and D3(BJ) (75 atoms): 241 s on 16 vCPUs (AMD EPYC).", "single points of a molecule or a capped cluster in HSE06-D3(BJ), ωB97M-V, r²SCAN+rVV10, in a triple-zeta basis, in the DFT code, 4 runs (1 to 21 atoms): 3 to 199 s each on 8 vCPUs (AMD EPYC, AMD EPYC 9755, Intel Xeon).", "CCSD(T) of a molecule or a capped cluster in a triple-zeta basis, with MP2 in a quadruple-zeta one, in the DFT code, 3 runs (20 to 21 atoms): 190 to 1,054 s each on 32 vCPUs (AMD EPYC 9755, Intel Xeon).", "CCSD(T) of a molecule or a capped cluster in a triple-zeta basis, with MP2 in a quadruple-zeta one, in the DFT code (1 atoms): 4 s on 8 vCPUs (AMD EPYC)."]}